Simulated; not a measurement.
{"formula": "SrBe2N2", "space_group": "I4/mcm", "property": "point defect", "of": {"defect": "Mn on Be's site"}, "method": {"name": "HSE06 supercell at one k-point, with the atoms held where r²SCAN left them after a search in PBEsol, and corrected for its size", "program": "VASP 6.6.1, with our DFT code for the band gap and the permittivities, and pydefect 0.10.1 for the correction", "known_error": "Twelve levels of V to Ni in five semiconductors, none an oxide or halide, lay 0.2 eV too near the valence band on average and up to 0.75."}, "notes": ["Charges from +3 to −1 were calculated, in a supercell of 80 atoms whose images lie 10.9 Å apart. There, at one mean-value k-point, away from Γ, VASP relaxed 27 defect structures with PBEsol, and then, with r²SCAN, the best at each charge that the defect held. A relaxation stops, often at its first step in the second functional, once it is predicted to gain under 4 meV more in the first or 8 meV in the second, and that gain is counted. One that runs out of steps may have up to 50 meV left. The size correction (after Kumagai and Oba) uses a static permittivity of 10.3 to 15.2 by axis.", "Where Mn has a partly filled d or f shell, its levels are less sure, since its structures and spins come from semilocal functionals, and a hybrid too can misplace such a shell.", "Only the nearest neighbours are listed, so longer bonds may be left out.", "The remaining notes are on the crystal's structure and ground state.", "The gap in r²SCAN is typically 20 to 30% too narrow, by our tests."], "caution": "Some of these results are doubtful; see the notes after them.", "values": {"host_band_gap_eV": 3.06, "stable_charges": [2, 1, 0, -1], "transition_levels": [{"charges": "+2/+1", "above_valence_band_eV": 0.77, "below_conduction_band_eV": 2.3}, {"charges": "+1/0", "above_valence_band_eV": 1.67, "below_conduction_band_eV": 1.4}, {"charges": "0/-1", "above_valence_band_eV": 2.83, "below_conduction_band_eV": 0.24}]}, "structure": {"cell": {"a": 5.598, "c": 7.564}, "sites": [["Sr", "4a", 0, 0, 0.25], ["Be", "8h", 0.127, 0.627, 0], ["N", "8h", 0.3321, 0.8321, 0]], "relaxed_in": "r²SCAN", "starting_structure": "a measured one from the Crystallography Open Database"}, "ground_state": {"method": "r²SCAN", "program": "our DFT code", "energy_above_hull_meV_per_atom": 0, "magnetic_order": "none"}, "notes_on_the_results": {"notes": ["VASP then ran HSE06 on six of the defect's structures and on the perfect cell, with the atoms held. Those are the states that were stable in r²SCAN or might become so, with any other spin that lay lowest in PBEsol but that neither of the two could hold, and the hybrid hasn't tested any other charge. The valence-band top is the perfect cell's highest level, moved by r²SCAN's step from its k-point to the true top, and the gap of 3.1 eV is HSE06's by our DFT code.", "As the Fermi level rises through the gap, the defect's charge goes from +2 to +1, then 0, then −1. (+2/+1) lies 0.77 eV above the valence-band top and 2.30 eV below the conduction-band bottom. (+1/0) lies 1.67 eV above the valence-band top and 1.40 eV below the conduction-band bottom. (0/−1) lies 2.83 eV above the valence-band top and 0.24 eV below the conduction-band bottom.", "Counting from the valence-band top, the study from r²SCAN's energies, in the same gap, has (+2/+1) at 0.85 eV; (+1/0) at 1.98 eV.", "At a charge of +2, with three unpaired electrons and 91% of the atoms' spin on one Mn, it has 3 N at 1.73 to 1.76 Å, where Be had 3 N at 1.62 to 1.67 Å. At a charge of +1, with two unpaired electrons and 93% of the atoms' spin on one Mn, it has 3 N at 1.76 Å and 1 Be at 2.13 Å, where Be had 3 N at 1.62 to 1.67 Å and 1 Be at 2.01 Å. At a charge of 0, with three unpaired electrons and 93% of the atoms' spin on one Mn, it has 3 N at 1.79 to 1.85 Å and 1 Be at 2.17 Å, where Be had 3 N at 1.62 to 1.67 Å and 1 Be at 2.01 Å. At a charge of −1, with four unpaired electrons and 94% of the atoms' spin on one Mn, it has 3 N at 1.86 to 1.92 Å and 1 Be at 2.15 Å, where Be had 3 N at 1.62 to 1.67 Å and 1 Be at 2.01 Å.", "In r²SCAN another spin lay about as low at a charge of +2 and +1. The hybrid may not have been run with that spin, so such a charge may be more stable than it seems here.", "HSE06 often makes so wide a gap too narrow, by a few tenths of an eV or, in the widest, by over 2 eV, so levels may lie further from one edge or both than is given, and one just inside the true gap may be missed."]}, "run_times": {"this_property": ["Our DFT code, r²SCAN single point (10 atoms, 75 k-points): 5 s on 4 vCPUs (Intel Xeon 6975P-C).", "Our DFT code, HSE06 single point with band energies (10 atoms, 75 k-points, bands at 6 k-points): 44 s on 16 vCPUs (AMD EPYC).", "Our DFT code, r²SCAN single point with band energies (10 atoms, 6×6×6 k-mesh, bands at 4 k-points): 7 s on 4 vCPUs (Intel Xeon 6975P-C).", "Our DFT code, r²SCAN DFPT Γ-point phonons, permittivity and Born charges with their ground state (10 atoms, 5×5×5 k-mesh, further k-points of its own for the field's response): 14 s on 16 vCPUs (AMD EPYC).", "pydefect, finite-size charge corrections, 35 runs: 2 to 6 s each on 4 vCPUs, summing to 99 s.", "Its runs, timed or not, include those on the perfect crystal, and the semilocal search for the defect's structures."]}}